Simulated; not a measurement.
{"material": "Fm-3m Rh(111) on P6₃/mmc Ru(0001)", "family": "joints between two conductors", "design": {"substrate": "Ru", "film": "Rh", "fit": 1}, "method": "One abrupt interface between two stoichiometric slabs in vacuum, at 0 K, with the film strained to the substrate. Indices are on the axes of each space group's standard setting. Each crystal was relaxed beforehand in r²SCAN+rVV10 in VASP. The learned potential PET-MAD ranked its faces and endings, and with D3 chose the arrangement, and but for magnetic metals and some other magnets set the film's thinning and inner displacements and each slab's far face, which DFT holds as they are. r²SCAN+rVV10 in our DFT code (PAW, 480 eV, dipole correction) relaxed up to 6 Å on each side of the interface, and the same atoms of each slab alone, for up to three pairs of endings. The values are those of the pair with the highest work of separation less the cost of its two cuts, which is the potential's less what the bare slabs gain in DFT.", "check_against_measurements": {"summary": "The works were compared with published values for 30 pairs. The 6 pairs of solid elements, whose values rest on estimated surface energies, were 0.27 J/m² off (root mean square), but the 24 of a metal on a carbide, nitride or boride, mostly measured as liquid drops and then raised by 28% (the median by which the solid metals' calculated surface energies exceed their liquids' measured surface tensions), were 1.3 J/m² too high on average, and their differences hardly beat predicting none (1.15 against 1.26 J/m²). The work functions of 41 faces, nearly all of elements, were 0.31 eV off, and 0.11 eV too low on average. Works between other compounds, and the distance, are unchecked. About a fifth of the library was added after this comparison: most of its magnets, ordered alloys and semimetals, every crystal of over 24 atoms, and those with Pr, Nd or a noble gas.", "properties": {"work of separation": {"bar": "missed, with an error in a change of 1.18 J/m², against a bar of 0.45 and 1.44 for predicting no change", "least_change_taken_as_resolved": "1.45 J/m²"}, "contact potential": {"bar": "missed, with an error in a change of 0.41 eV, against a bar of 0.30 and 0.82 for predicting no change", "least_change_taken_as_resolved": "0.45 eV"}}}, "warnings": ["Nothing tests how far the two crystals would react in time, or whether this interface could be grown. Other faces, endings or oxygen contents can give very different values."], "substrate": {"formula": "Ru", "space_group": "P6_3/mmc", "lattice_lengths_A": [2.699, 2.699, 4.267], "face": "(0001)", "cells_in_the_ending": 1, "outer_planes_before_relaxing": "Ru, Ru at 2.1 Å", "bare_work_function_eV": 5.13}, "film": {"formula": "Rh", "space_group": "Fm-3m", "lattice_lengths_A": [3.795, 3.795, 3.795], "face": "(111)", "cells_in_the_ending": 1, "outer_planes_before_relaxing": "Rh, Rh at 2.2 Å", "note": "The lattice lengths are the unstrained crystal's, and the bare levels the strained film's.", "bare_work_function_eV": 5.21}, "fit": "1 cell of Rh(111) on 1 of Ru(0001), with [1-10] along [11-20], in 6.3 Å² and 12 atoms; the film is strained by +0.6% and +0.6% in the plane and −0.1% along its normal", "values": {"work_of_separation_J_per_m2": 5.88, "shortest_distance_across_A": 2.65, "contact_potential_eV": 0.08}, "standard_errors": {}, "definitions": {"work_of_separation_J_per_m2": "The energy to part the interface into two relaxed slabs, with the film still strained.", "shortest_distance_across_A": "The shortest distance between an atom of the substrate and one of the film.", "contact_potential_eV": "The film's work function less the substrate's, on the bare faces that join."}, "search": ["the learned potential PET-MAD, with D3's dispersion, relaxed 32 placings, and has a work of separation of 5.93 J/m² for this one", "Ru ends, before relaxing and in one cell of its face, in Ru, Ru at 2.1 Å"], "other_endings": [], "bonding": "shortest distance across 2.65 Å (Rh–Ru, the film's atom first); contacts within 1.17 times their covalent radii and 0.7 Å of both atoms' shortest: Rh–Ru 47.5 per nm² at 2.65 Å", "structure": {"cell_A": [[2.699, 0.0, 0.0], [-1.35, 2.338, 0.0], [0.0, 0.0, 38.4]], "symbols": "Ru Ru Ru Ru Ru Ru Rh Rh Rh Rh Rh Rh", "substrate_atoms": 6, "positions_from_the_learned_potential_A": [[0.0, 1.56, 7.43], [1.35, 0.78, 9.48], [-0.0, 1.56, 11.64], [1.35, 0.78, 13.75], [0.0, 1.56, 15.89], [1.35, 0.78, 17.99], [-1.34, 2.33, 30.97], [1.35, 0.77, 28.84], [0.01, 1.56, 26.68], [0.01, 0.0, 24.49], [1.35, 0.78, 22.33], [0.01, 1.56, 20.13]], "relaxed_positions_A": [[0.0, 1.56, 7.43], [1.35, 0.78, 9.48], [-0.0, 1.56, 11.64], [1.33, 0.79, 13.76], [-0.0, 1.56, 15.89], [1.34, 0.78, 17.98], [-1.33, 2.33, 30.98], [1.36, 0.77, 28.85], [0.02, 1.55, 26.69], [0.01, -0.0, 24.5], [1.36, 0.77, 22.33], [-0.0, 1.56, 20.12]], "largest_force_eV_per_A": 0.021}, "run_times": ["structure search with the learned potential PET-MAD and D3 (12 atoms): 57 s on 16 vCPUs (AMD EPYC).", "r²SCAN+rVV10 relaxation of a slab in our DFT code, 3 runs (6 to 12 atoms): 13 to 33 s each on 16 vCPUs (AMD EPYC, Intel Xeon).", "r²SCAN+rVV10 single point of a slab in our DFT code, 3 runs (6 to 12 atoms): 5 to 64 s each on 16 vCPUs (AMD EPYC, Intel Xeon)."]}